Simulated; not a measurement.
{"formula": "Ba2PdHfO6", "space_group": "Fm-3m", "property": "band gap's change with temperature", "method": {"name": "the non-adiabatic theory of Allen, Heine and Cardona, with r²SCAN's electrons and harmonic phonons from displaced atoms in a supercell, and a learned potential's thermal expansion", "program": "VASP 6.6.1, with our DFT code for the Born charges, the electronic permittivity and the expansion's effect on the gap; UPET 0.3.1 for the learned potentials; phonopy 4.13.0 to test the phonons; and our own scripts for the force constants, the longest polar waves, Fröhlich's estimate and the expansion", "known_error": "In our tests on tetrahedral group IV, III–V and II–VI semiconductors, 12 slopes near 300 K were typically 12% off measurement, mostly too gentle, and 15 zero-point shifts 40% off (most against the values in Miglio et al., arXiv:2011.12765), mostly too large in size, but other crystals may err far more: in LiH the method missed nearly all of the gap's measured fall from 0 to 300 K."}, "notes": ["Each shift, and each change of the cell, is from the static crystal, whose atoms are at rest. A band edge's shift is positive upward in energy. The edges' wave vectors are the ground state's, and a real or warm crystal may order its valleys otherwise. Excitons, spin–orbit coupling and the phonons' anharmonicity are left out.", "The thermal expansion is by the quasi-harmonic approximation to first order, in the learned potential PET-OMAD, on a structure that the potential relaxed and DFT didn't. Its strains are put on the cell that is given, and DFT gives their effect on the gap.", "Such potentials' expansions are typically 10 to 20% off measurement, and sometimes far more.", "The phonons were calculated in one supercell, of 80 atoms and with one wave vector for its electrons, and interpolated to a mesh of 16×16×16, with a correction for longer polar waves.", "A broadening of the levels by 20 meV leaves the polar phonons' part of the slope unsure by about 20%, and usually too steep.", "With Hf, spin–orbit coupling can change an edge and its shift.", "Fröhlich's binding, αħω, is what the field of the polar phonons alone would give a carrier at its band edge, and is only for comparison. Its mass is the square of the mean of √m over directions and over the edge's bands, a polar phonon's energy from the edge.", "The gap at 300 K is the ground state's gap without spin–orbit coupling plus the shift, so it has that gap's error.", "The remaining notes are on the crystal's structure and ground state.", "In our tests on compounds of Rh, Ir, Pd, Pt or Au with oxygen or a halogen, the gap in r²SCAN was typically 30 to 50% narrower than HSE06's, which may itself be too wide."], "structure": {"cell": {"a": 8.168}, "sites": [["Ba", "8c", 0.25, 0.25, 0.25], ["Pd", "4a", 0, 0, 0], ["Hf", "4b", 0.5, 0.5, 0.5], ["O", "24e", 0.2469, 0, 0]], "relaxed_in": "r²SCAN", "starting_structure": "a calculated one from the Alexandria database"}, "values": {"slope_at_300_K_meV_per_K": -0.54, "zero_point_shift_meV": -408, "shift_at_300_K_meV": -496, "change_from_0_to_300_K_meV": -88, "band_gap_at_300_K_in_r²SCAN_eV": 1.03, "by_vibrations_at_a_fixed_lattice": {"slope_at_300_K_meV_per_K": -0.43, "zero_point_shift_meV": -376, "shift_at_300_K_meV": -442}, "by_thermal_expansion": {"slope_at_300_K_meV_per_K": -0.12, "zero_point_shift_meV": -32, "shift_at_300_K_meV": -54}, "valence_edge_at_a_fixed_lattice": {"at": "X", "slope_at_300_K_meV_per_K": 0.23, "zero_point_shift_meV": 182, "shift_at_300_K_meV": 223}, "conduction_edge_at_a_fixed_lattice": {"at": "X", "slope_at_300_K_meV_per_K": -0.2, "zero_point_shift_meV": -194, "shift_at_300_K_meV": -219}, "frohlich_coupling": {"hole": 3.1, "electron": 1.4}, "frohlich_binding_meV": {"hole": 202, "electron": 87}, "frohlich_mass_m_e": {"hole": 3.6, "electron": 0.67}, "mean_electronic_permittivity": 6.4, "mean_static_permittivity": 22.6, "mean_polar_phonon_meV": 64, "mean_phonon_meV": 38, "rms_displacement_along_one_axis_pm": {"O": {"0 K": 5.7, "300 K": 8.0}, "Pd": {"0 K": 2.7, "300 K": 4.5}, "Ba": {"0 K": 3.4, "300 K": 7.1}, "Hf": {"0 K": 2.6, "300 K": 5.2}}, "volume_change_in_a_learned_potential_percent": {"0 K": 0.72, "300 K": 1.21}}, "ground_state": {"method": "r²SCAN", "program": "our DFT code", "energy_above_hull_meV_per_atom": 25, "band_gap_eV": 1.53, "band_gap_with_spin_orbit_eV": 1.48, "magnetic_order": "none"}, "notes_on_the_results": {"notes": ["A second learned potential, PET-MAD, gives its own expansion, likewise of a structure that it relaxed, which moves the gap by −33 meV at 0 K and −55 meV at 300 K, with a slope of −0.116 meV/K.", "Halving that mesh moves the shifts at 0 and 300 K by 12 and 6 meV, and the slope by 0.03 meV/K.", "In VASP's runs for the vibrations, the gap between the wave vectors of the ground state's edges is 1.48 eV before any shift."]}, "run_times": {"this_property": ["Our DFT code, r²SCAN single point, 8 runs (10 atoms): from 6 s (5×5×5 k-mesh) to 7 s (7×7×7 k-mesh) on 4 vCPUs (AMD EPYC), summing to 53 s.", "Our DFT code, r²SCAN DFPT permittivity and Born charges with their ground state (10 atoms, 5×5×5 k-mesh, 7×7×7 k-mesh for the density and further k-points of its own for the field's response): 95 s on 4 vCPUs (AMD EPYC).", "The learned potential PET-OMAD, relaxation, and quasi-harmonic phonons in supercells (10-atom unit cell): 51 s on 4 vCPUs (AMD EPYC).", "Our DFT code, r²SCAN single point with band energies, 7 runs (10 atoms, 4×4×4 k-mesh, bands at 23 k-points): 6 to 7 s each on 4 vCPUs (AMD EPYC), summing to 47 s.", "The learned potential PET-MAD, relaxation, and quasi-harmonic phonons in supercells (10-atom unit cell): 74 s on 4 vCPUs (AMD EPYC)."]}}